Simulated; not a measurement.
{"formula": "Na2Zn2Si2O7", "space_group": "Ama2", "property": "spontaneous polarisation and its reversal", "method": {"name": "r²SCAN, by the Berry phase along a path from a relaxed non-polar structure, at 0 K", "program": "The DFT code, with our own scripts for that structure, the path, the branch and the barrier", "known_error": "In our tests on 22 ferroelectric phases, the polarisation at 0 K was typically 28% from the one measured at finite temperature and usually too high, by half or more in all five with barriers under 5 meV per atom. At worst it was 6.6 times the measured one in SrBi₂Ta₂O₉ and 3.5 times in Sn₂P₂S₆, or 1.9 and 2.3 times other published values, which we took up only after seeing those misses. No measurement tests the barrier or the field."}, "notes": ["The polarisation by this route is the change from the reference, a non-polar structure halfway to the reversed crystal, on the one branch that the Berry phase follows over 8 points of a path from there to the crystal, which are interpolated and not relaxed. It is the charge that this route carries, and one that moves other atoms, or turns whole molecules, can give another size or the opposite sign.", "The reference was relaxed with its symmetry held, and is given with its own axes, origin and order of sites.", "Of six far references that were found, DFT was given only the two that a learned potential, PET-OMat, chose after relaxing each itself. No value here is the potential's.", "References were sought only in the crystal's primitive cell. An antipolar order that needs a larger cell wasn't tried, and could lie far lower, even below the crystal.", "Beside a near reference, a far one is taken for the top of the polar well only where a firm path with a low barrier leads to it.", "The remaining notes are on the crystal's structure and ground state.", "The gap in r²SCAN is typically 20 to 30% too narrow, by our tests."], "caution": "Some of these results are doubtful; see the notes after them.", "values": {"spontaneous_polarisation_μC_per_cm2": null, "switching_barrier_upper_bound_meV_per_atom": 252, "polar_well_depth_upper_bound_meV_per_atom": 212, "ideal_switching_field_upper_bound_MV_per_cm": null, "polarisation_by_this_route_μC_per_cm2": 0.7, "its_components_along_the_axes_μC_per_cm2": {"c": 0.7}, "quanta_between_branches_μC_per_cm2": {"c": 25.5}, "shifts_along_the_polarisation_Å": {"Na1": -0.2, "Na2": -0.13, "Zn": 0.04, "Si": 0.01, "O1": 0.4, "O2": 0.68, "O3": -0.48, "O4": -0.4}, "reference_band_gap_eV": 2.47, "reference_energy_above_the_crystal_meV_per_atom": 212, "reference_structure": {"space_group": "Cmcm", "cell": {"a": 5.788, "b": 9.177, "c": 13.175}, "sites": [["Na", "4a", 0, 0, 0], ["Na", "4c", 0, 0.0421, 0.25], ["Zn", "8f", 0, 0.3614, 0.5703], ["Si", "8f", 0, 0.3806, 0.1389], ["O", "4c", 0, 0.2968, 0.25], ["O", "8f", 0, 0.256, 0.0503], ["O", "16h", 0.2179, 0.4923, 0.1264]]}}, "structure": {"cell": {"a": 13.634, "b": 9.2, "c": 5.089}, "sites": [["Na", "4a", 0, 0, 0], ["Na", "4b", 0.25, 0.0361, 0.0139], ["Zn", "8c", 0.0801, 0.2141, 0.5474], ["Si", "8c", 0.1403, 0.3787, 0.0407], ["O", "4b", 0.25, 0.312, 0.1173], ["O", "8c", 0.0625, 0.2636, 0.1735], ["O", "8c", 0.1271, 0.3875, 0.7266], ["O", "8c", 0.1285, 0.036, 0.6785]], "relaxed_in": "r²SCAN", "starting_structure": "a calculated one from the Materials Project"}, "ground_state": {"method": "r²SCAN", "program": "dft", "energy_above_hull_meV_per_atom": 0, "magnetic_order": "none"}, "notes_on_the_results": {"notes": ["The polarisation is given as this route's and not as the crystal's, since the route carries so little charge for its barrier that a field is unlikely to drive it.", "The shifts of the crystal's sites run from the reference to the crystal, and are measured from the mean of the O atoms. The largest shift in any direction is 1.08 Å, of O.", "The path has a hump, 55% of the way from the crystal to the reference. It may be far smaller or absent on a better path, and another route could be easier. Without the hump, the barrier would be the reference's own height.", "No switching field is given, since the polarisation is under 1 μC/cm².", "The path has a gap at every point that was calculated.", "The search went on to far references, which take a large shear, or a shift of over 1.2 Å for some atom or 0.56 Å as a root mean square. Their paths' values are printed only for comparison, since a real crystal may well not switch by so long a route.", "A far one, in space group P-1, lies 106 meV per atom above the crystal. Its unrelaxed path's barrier is 1083 meV per atom, and it carries 77.3 μC/cm².", "A far one, in space group P-1, lies 596 meV per atom above the crystal. It gives no polarisation, since it has no gap, or one under 0.15 eV, in r²SCAN (whose gaps are usually too narrow)."]}, "run_times": {"this_property": ["r²SCAN relaxation, 8 runs (26 atoms): from 6 s (40 k-points, 2 steps) to 46 s (40 k-points, 18 steps) on 16 vCPUs (AMD EPYC), summing to 2.9 min.", "r²SCAN single point, 4 runs (26 atoms): from 10 s (180 k-points) to 42 s (300 k-points) on 16 vCPUs (AMD EPYC), summing to 84 s.", "r²SCAN single point with band energies, 3 runs (26 atoms): from 9 s (40 k-points, bands at 22 k-points) to 24 s (40 k-points, bands at 131 k-points) on 16 vCPUs (AMD EPYC), summing to 47 s.", "r²SCAN single point with band energies (26 atoms, 32 k-points, bands at 4 k-points): 16 s on 4 vCPUs (AMD EPYC).", "r²SCAN single point with Berry-phase polarisation, 18 runs (26 atoms): from 9 s (50 k-points) to 17 s (147 k-points) on 16 vCPUs (AMD EPYC), summing to 4.1 min.", "r²SCAN single point with Berry-phase polarisation (26 atoms, 50 k-points): 22 s on 4 vCPUs (AMD EPYC).", "The learned potential PET-OMat, screening of polarisation-switching paths (26 atoms, 6 paths): 89 s on 4 vCPUs (AMD EPYC).", "Together these used 2.6 vCPU-hours."]}}